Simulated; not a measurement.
{"formula": "LaAgAu4Ga2", "space_group": "R-3m", "property": "Bader charges", "method": {"name": "r²SCAN, with Bader's analysis of the density", "program": "our DFT code", "known_error": "In our tests on over 100 crystals, our DFT code's and VASP's mean charges of an element differed by 0.01 e in the median, and by about 0.3 e at most, in perchlorates, where our DFT code's match a calculation with all the electrons."}, "notes": ["Sites are numbered by element in the order of the structure's list, and are given only where an element's atoms differ by 0.05 e or more.", "A Bader charge is not an oxidation state: in a salt it's usually smaller, and in an alloy it also counts how the atoms share the space.", "Our own script averages the atoms' charges, and gives any maximum of the density on a bond between two like atoms of a non-metal or metalloid to those atoms.", "Electrons between the atoms, as in an electride, count as an atom's unless the density has a maximum there.", "The values leave out spin–orbit coupling."], "structure": {"cell": {"a": 4.444, "c": 28.209}, "sites": [["La", "3a", 0, 0, 0], ["Ag", "3b", 0, 0, 0.5], ["Au", "6c", 0, 0, 0.1261], ["Au", "6c", 0, 0, 0.3974], ["Ga", "6c", 0, 0, 0.2405]], "relaxed_in": "r²SCAN", "starting_structure": "a calculated one from the Alexandria database"}, "values": {"mean_charges_e": {"La": 1.73, "Ag": 0.18, "Au": -0.74, "Ga": 0.53}, "charges_of_unlike_sites_e": {"Au1": -0.51, "Au2": -0.98}, "mean_basin_volumes_Å3": {"La": 21.6, "Ag": 15.9, "Au": 23.3, "Ga": 15.0}}, "ground_state": {"method": "r²SCAN", "program": "our DFT code", "energy_above_hull_meV_per_atom": 96, "magnetic_order": "none"}, "run_times": {"this_property": ["Our DFT code, r²SCAN single point with Bader charges (8 atoms, 722 k-points): 25 s on 4 vCPUs (AMD EPYC)."]}}